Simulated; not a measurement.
{"material": "amorphous B₄₄Si₃₄C₂₂ at 2.098 g/cm³", "nominal_atomic_percent": {"B": 44.0, "C": 22.0, "Si": 34.0}, "how_its_cells_were_made": "Learned potentials (NEPs) cooled 6 melts of about 100 atoms (starting temperature 3000 to 3200 K) at 6.5 to 110 K/ps, at the stated density. Of several coolings of each, the amorphous one of lowest energy was annealed by the learned potential PET-MAD. The amorphous ones were 1 from NEP89 and 4 from the NEP fitted to PBEsol. VASP, in r²SCAN+rVV10 without spin, then relaxed each glass's atoms at 0 K. Springs hindered gas molecules from forming while it was hot. The density is an input. So fast a quench leaves far more dangling bonds than a real film has, and the composition may really crystallise or unmix.", "caution": "Some of these results are doubtful; see the notes after them.", "remarks": ["Some of these results are doubtful; see the notes after them."], "cells": 5, "density": {"method": "It's an input.", "g_per_cm3": 2.1}, "pressure": {"method": "The static pressure at that density, in r²SCAN+rVV10 by our DFT code.", "known_error": "It was within 1.5 GPa of VASP's in 19 films. It depends on the quench, and isn't a prediction of a deposited film's stress.", "gpa": -7.5}, "thermal_conductivity": {"method": "Calculated by the harmonic theory of Allen and Feldman, in r²SCAN+rVV10 without spin, by our plane-wave PAW DFT code. That relaxed each cell's atoms again at its volume, to 0.003 eV/Å, and found its force constants by perturbation theory, at 500 eV and the k-point (¼, ¼, ¼). They were interpolated to 4×4×4 wavevectors. The long-ranged forces of the Born charges are left out in every cell, where the filled and empty levels at that k-point, which may be a defect's, lie within 0.5 eV, and the levels there are smeared by 0.05 eV. A mode's diffusivity sums its couplings to the others by the heat flux, and we gave that sum's delta function a Gaussian's standard deviation of 1.6 meV, which is four spacings of the lower half of the modes. The modes have Bose–Einstein statistics, and the structure is frozen at every temperature. Anharmonicity, the long free paths of sound waves, any electrons' heat and a film's interfaces are left out.", "known_error": "It failed its check, and can read far too low. For 17 films of silicon nitride, silicon and carbon at room temperature, it gave a median 0.7 of the measured value, and 0.4 to 1.0 for eight in ten. It told them apart no better than one constant does. Hydrogenated silicon came out at a third of the measured value, and a bulk diamond-like carbon at under a tenth. Three carbon films read 0.8 to 1.5 at room temperature, and 0.4 to 0.9 at 100 K.", "numerical_tests": "In tests on ten networks' cells, more k-points moved the value at 300 K by 1% or less, and the Born charges' forces by up to 3%. Twice the atoms raised silicon's by 11%. VASP's force constants, with our own sum, agreed within about 1% in one cell.", "cautions": ["Some of these results are doubtful; see the notes after them."], "at_300_k_w_per_m_k": 0.889, "its_standard_error_over_the_cells": 0.02, "by_cell_at_300_k_w_per_m_k": {"1": 0.938, "2": 0.922, "3": 0.884, "4": 0.839, "5": 0.864}, "thermal_diffusivity_at_300_k_mm2_per_s": 0.465, "by_temperature_w_per_m_k": {"100 K": 0.389, "150 K": 0.59, "200 K": 0.73, "250 K": 0.824, "300 K": 0.889, "400 K": 0.968, "500 K": 1.01, "600 K": 1.04}, "notes_on_the_results": {"cautions": ["In every cell, halving or doubling the Gaussian changes the value at 100 K by 13 to 17%."]}}, "minimum_thermal_conductivity": {"method": "Cahill and Pohl's formula, for comparison, with the speeds of sound from Voigt's averages of VASP's r²SCAN+rVV10 elastic constants. For those a learned potential proposed how the ions follow a strain.", "known_error": "For 17 films, the value at 300 K was a median 0.75 of the measured one, and 0.55 to 1.5 for eight in ten. It told them apart no better than one constant does.", "longitudinal_and_transverse_speeds_km_per_s": [9.03, 5.56], "at_300_k_w_per_m_k": 1.4, "at_high_temperature_w_per_m_k": 2.0}, "thermodynamics": {"method": "Our harmonic sums over the same r²SCAN+rVV10 modes of our DFT code, at constant volume.", "known_error": "They weren't checked against measurements. They leave out anharmonicity, expansion, the glass transition and the configurational entropy.", "heat_capacity_j_per_g_k": {"100 K": 0.239, "150 K": 0.446, "200 K": 0.632, "250 K": 0.787, "300 K": 0.911, "400 K": 1.09, "500 K": 1.2, "600 K": 1.27}, "vibrational_entropy_at_300_k_j_per_k_and_mole_of_atoms": 12.1, "zero_point_energy_mev_per_atom": 96.9}, "vibrations": {"method": "Our sums over the same harmonic r²SCAN+rVV10 modes and Allen–Feldman diffusivities of our DFT code, with the cells pooled. A participation ratio is 1 where all atoms share a mode's energy equally.", "known_error": "They weren't checked against measurements. In four cells of various glasses, VASP's wavenumbers agreed within about 5 cm⁻¹ (root mean square). So small a cell describes the lowest band poorly, and overstates a localised mode's participation ratio.", "columns": ["per cent of the modes", "their mean diffusivity in mm²/s", "per cent of the conductivity at 300 K", "their mean participation ratio at Γ"], "by_wavenumber_per_cm": {"0 to 100": [1.4, 2.155, 10.7, 0.14], "100 to 200": [9.0, 0.8, 24.0, 0.3], "200 to 300": [13.7, 0.612, 25.8, 0.39], "300 to 400": [14.5, 0.492, 19.7, 0.41], "400 to 500": [14.1, 0.336, 11.4, 0.41], "500 to 600": [11.0, 0.187, 4.2, 0.32], "600 to 700": [10.6, 0.132, 2.3, 0.22], "700 to 800": [9.3, 0.108, 1.3, 0.18], "800 to 900": [6.9, 0.066, 0.5, 0.13], "900 to 1000": [4.2, 0.039, 0.1, 0.09], "1000 to 1100": [2.0, 0.015, 0.0, 0.06], "1100 to 1200": [1.9, 0.017, 0.0, 0.05], "1200 to 1300": [0.7, 0.009, 0.0, 0.03], "1300 to 1400": [0.3, 0.002, 0.0, 0.02], "1400 to 1500": [0.2, 0.0, 0.0, 0.02], "1500 to 1600": [0.1, 0.0, 0.0, 0.02]}}, "notes_on_the_results": {"caution": ["Some or all of this glass's cells have partly unmixed, into domains about as wide as a cell. So the values can depend on the cell's size, and needn't be a uniform glass's."], "remarks": ["1 of the 6 melts ended with crystallites or stacked layers, and is left out.", "The cells that count have small voids, as 2% of their volume lies over 2.5 Å from any atom."]}, "run_times": ["r²SCAN+rVV10 relaxation, perturbation theory and Allen–Feldman sums in our DFT code, 5 runs (100 atoms): 415 to 502 s each on 16 vCPUs (AMD EPYC)."]}